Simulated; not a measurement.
{"formula": "Ca6MnN5", "space_group": "P6_3/mcm", "property": "phonon spectrum", "method": {"name": "harmonic phonons by finite displacements in r²SCAN", "program": "The DFT code for the forces and phonopy 4.13 for the interpolation, with our own scripts for the force constants and sums", "known_error": "In our tests of r²SCAN on magnetic insulators, mostly with a U, the highest optical frequency at Γ, without any longitudinal shift, was typically 1% from the measured one and at worst 35% (17 crystals), and the entropy, which lacks the spins' part, up to 22% too low (4)."}, "notes": ["The force constants are from frozen waves at 6 distinct wavevectors, on a superlattice that is at least 12 Å across.", "Its magnetic state has less symmetry than its space group, as has any distortion that comes with it, which can split modes, and where it makes two kinds of one named point, the softer is listed.", "The LO–TO splitting is from Born charges and ε∞ found by perturbation theory with PBEsol+U, on the crystal as relaxed in PBEsol+U, with a U of 3.9 eV on Mn, so the longitudinal modes and the highest frequency are less sure than the rest.", "The optical frequencies at Γ are without the shift of the longitudinal modes.", "The sums over the modes are given whether or not the crystal survives to each temperature, and leave out anharmonicity, thermal expansion and the spins' part.", "An instability between the calculated wavevectors could be missed, as could a weak one to a uniform strain.", "The Debye temperature is that of a Debye spectrum with the same mean frequency, and can lie far from the usual one, which rests on the sound waves.", "The dispersion's lines are in the reciprocal axes of the conventional cell, and run from Γ up to the wave that doubles the primitive cell. A point with * is interpolated, which is least sure for the lowest branches, and can make a real mode imaginary. At ζ = 0 the longitudinal modes have their shift for that direction. The moments make some equivalent directions unlike. Each line is only one of those, and its indices don't say which.", "The remaining notes are on the crystal's structure and ground state.", "r²SCAN can choose the wrong magnetic order, or give one to a crystal that really has none."], "caution": "The crystal's structure or ground state is in some doubt; see the notes after the results.", "values": {"has_imaginary_modes": false, "highest_frequency_cm-1": 774, "optical_frequencies_at_gamma_cm-1": [72, 72, 98, 98, 115, 122, 122, 150, 159, 159, 165, 170, 179, 179, 186, 188, 188, 191, 191, 207, 215, 217, 217, 218, 218, 221, 221, 221, 222, 231, 234, 246, 251, 252, 260, 264, 264, 266, 267, 280, 284, 284, 305, 310, 336, 339, 346, 351, 351, 356, 356, 370, 370, 370, 371, 397, 397, 439, 439, 457, 457, 479, 553, 720, 720, 720, 720, 751, 754], "highest_longitudinal_frequency_at_gamma_cm-1": 774, "frequencies_at_zone_boundary_cm-1": {"A": [43, 43, 44, 44, 99, 99, 112, 112, 112, 112, 133, 133, 176, 176, 176, 176, 178, 178, 186, 186, 186, 186, 212, 212, 212, 212, 222, 222, 223, 223, 223, 223, 239, 239, 257, 257, 257, 257, 277, 277, 277, 277, 279, 279, 287, 287, 331, 331, 340, 340, 353, 353, 353, 353, 370, 370, 383, 383, 383, 383, 449, 449, 449, 449, 550, 550, 720, 720, 720, 720, 752, 752], "M": [50, 98, 103, 124, 128, 129, 130, 130, 137, 139, 146, 156, 160, 169, 172, 182, 186, 188, 190, 199, 200, 202, 204, 206, 206, 208, 209, 213, 217, 219, 224, 224, 227, 229, 230, 236, 241, 248, 252, 261, 263, 267, 268, 269, 284, 293, 294, 306, 308, 321, 347, 353, 355, 357, 364, 380, 406, 418, 425, 429, 445, 446, 452, 454, 466, 492, 737, 740, 755, 761, 763, 773], "L": [81, 81, 119, 119, 121, 121, 126, 126, 144, 144, 154, 154, 155, 155, 182, 182, 192, 192, 192, 192, 204, 204, 204, 204, 204, 204, 210, 210, 218, 218, 220, 220, 221, 221, 235, 235, 255, 255, 259, 259, 260, 260, 267, 267, 290, 290, 302, 302, 314, 314, 351, 351, 354, 354, 370, 370, 418, 418, 422, 422, 446, 446, 454, 454, 479, 479, 738, 738, 757, 757, 768, 768]}, "dispersion_cm-1": {"(ζ, 0, 0)": {"ζ = 0": [0, 0, 0, 72, 72, 98, 98, 115, 122, 122, 150, 159, 159, 165, 170, 179, 186, 188, 188, 191, 191, 198, 207, 215, 217, 217, 218, 220, 221, 221, 221, 222, 231, 234, 246, 251, 252, 260, 264, 266, 267, 276, 280, 284, 284, 305, 310, 336, 339, 346, 351, 356, 356, 370, 370, 370, 371, 378, 397, 439, 439, 451, 457, 457, 479, 553, 720, 720, 720, 751, 754, 774], "ζ = 1/4*": [43, 60, 83, 104, 105, 108, 118, 126, 129, 141, 141, 149, 153, 155, 165, 178, 184, 191, 192, 194, 199, 208, 208, 213, 214, 217, 217, 218, 221, 225, 225, 226, 229, 230, 234, 237, 245, 247, 254, 268, 269, 273, 273, 277, 288, 292, 303, 311, 323, 328, 352, 358, 360, 362, 365, 373, 385, 411, 412, 428, 446, 446, 454, 467, 482, 505, 728, 730, 743, 756, 756, 774], "ζ = 1/2": [50, 98, 103, 124, 128, 129, 130, 130, 137, 139, 146, 156, 160, 169, 172, 182, 186, 188, 190, 199, 200, 202, 204, 206, 206, 208, 209, 213, 217, 219, 224, 224, 227, 229, 230, 236, 241, 248, 252, 261, 263, 267, 268, 269, 284, 293, 294, 306, 308, 321, 347, 353, 355, 357, 364, 380, 406, 418, 425, 429, 445, 446, 452, 454, 466, 492, 737, 740, 755, 761, 763, 773]}, "(ζ, ζ, 0)": {"ζ = 0": [0, 0, 0, 72, 72, 98, 98, 115, 122, 122, 150, 159, 159, 165, 170, 179, 186, 188, 188, 191, 191, 198, 207, 215, 217, 217, 218, 220, 221, 221, 221, 222, 231, 234, 246, 251, 252, 260, 264, 266, 267, 276, 280, 284, 284, 305, 310, 336, 339, 346, 351, 356, 356, 370, 370, 370, 371, 378, 397, 439, 439, 451, 457, 457, 479, 553, 720, 720, 720, 751, 754, 774], "ζ = 1/3*": [82, 82, 123, 133, 134, 134, 137, 140, 140, 140, 150, 150, 161, 161, 163, 163, 164, 178, 181, 185, 192, 201, 201, 213, 214, 214, 220, 221, 225, 225, 226, 226, 228, 228, 235, 239, 240, 246, 246, 264, 264, 264, 265, 268, 283, 294, 295, 299, 310, 310, 356, 356, 358, 358, 366, 366, 419, 419, 433, 433, 440, 440, 446, 446, 464, 487, 752, 752, 754, 760, 760, 760], "ζ = 1/2": [50, 98, 103, 124, 128, 129, 130, 130, 137, 139, 146, 156, 160, 169, 172, 182, 186, 188, 190, 199, 200, 202, 204, 206, 206, 208, 209, 213, 217, 219, 224, 224, 227, 229, 230, 236, 241, 248, 252, 261, 263, 267, 268, 269, 284, 293, 294, 306, 308, 321, 347, 353, 355, 357, 364, 380, 406, 418, 425, 429, 445, 446, 452, 454, 466, 492, 737, 740, 755, 761, 763, 773]}, "(0, 0, ζ)": {"ζ = 0": [0, 0, 0, 72, 72, 98, 98, 116, 122, 122, 150, 159, 159, 165, 170, 179, 179, 186, 188, 188, 191, 191, 207, 215, 217, 217, 217, 218, 221, 221, 221, 222, 234, 239, 251, 252, 260, 264, 264, 266, 267, 280, 284, 284, 305, 310, 310, 336, 339, 346, 351, 351, 356, 356, 370, 370, 370, 371, 397, 397, 439, 439, 457, 457, 545, 553, 720, 720, 720, 720, 751, 754], "ζ = 1/4*": [22, 22, 50, 63, 63, 103, 103, 119, 119, 122, 143, 144, 164, 164, 170, 181, 181, 184, 186, 186, 189, 189, 212, 213, 216, 216, 217, 221, 221, 223, 224, 225, 229, 240, 253, 253, 261, 261, 266, 271, 271, 280, 282, 282, 293, 302, 321, 337, 337, 344, 352, 352, 354, 355, 370, 371, 374, 374, 392, 392, 443, 443, 455, 455, 546, 552, 720, 720, 720, 720, 751, 753], "ζ = 1/2": [43, 43, 44, 44, 99, 99, 112, 112, 112, 112, 133, 133, 176, 176, 176, 176, 178, 178, 186, 186, 186, 186, 212, 212, 212, 212, 222, 222, 223, 223, 223, 223, 239, 239, 257, 257, 257, 257, 277, 277, 277, 277, 279, 279, 287, 287, 331, 331, 340, 340, 353, 353, 353, 353, 370, 370, 383, 383, 383, 383, 449, 449, 449, 449, 550, 550, 720, 720, 720, 720, 752, 752]}}, "density_of_states": {"bin_width_cm-1": 40, "percent_of_modes": [0, 2, 5, 11, 11, 20, 12, 8, 6, 5, 5, 7, 2, 0, 0, 0, 0, 0, 6, 2]}, "mean_frequency_cm-1": 296, "mean_frequency_by_element_cm-1": {"Ca": 211, "Mn": 310, "N": 396}, "debye_temperature_of_the_mean_frequency_K": 568, "widest_gap_cm-1": 167, "branch_groups": [{"branches": 66, "range_cm-1": [0, 553], "kinetic_energy_percent": {"Ca": 54, "N": 38}}, {"branches": 6, "range_cm-1": [720, 774], "kinetic_energy_percent": {"N": 81, "Mn": 18}}], "zero_point_energy_meV_per_atom": 55.1, "vibrational_free_energy_meV_per_atom": {"50 K": 55, "100 K": 53, "200 K": 43, "298 K": 24, "600 K": -72, "1000 K": -257}, "vibrational_entropy_J_per_K_mol_atoms": {"50 K": 1.0, "100 K": 5.1, "200 K": 14.6, "298 K": 22.2, "600 K": 37.9, "1000 K": 50.2}, "isochoric_heat_capacity_J_per_K_mol_atoms": {"50 K": 2.8, "100 K": 9.6, "200 K": 17.4, "298 K": 20.7, "600 K": 23.7, "1000 K": 24.5}, "isochoric_specific_heat_at_298_K_J_per_g_K": 0.679, "mean_on_site_force_constant_N_per_m": {"Ca": 120, "Mn": 470, "N": 157}, "rms_displacement_along_one_axis_at_298_K_Å": {"Ca": 0.088, "Mn": 0.069, "N": 0.093}, "rms_displacement_along_one_axis_at_0_K_Å": {"Ca": 0.049, "Mn": 0.039, "N": 0.063}, "rms_displacement_by_axis_at_298_K_Å": {"Ca": {"c": 0.087, "perpendicular to c": 0.088}, "Mn": {"c": 0.076, "perpendicular to c": 0.065}, "N": {"c": 0.106, "perpendicular to c": 0.087}}}, "structure": {"cell": {"a": 6.193, "c": 12.26}, "sites": [["Ca", "12k", 0.396, 0, 0.1189], ["Mn", "2a", 0, 0, 0.25], ["N", "4d", "1/3", "2/3", 0], ["N", "6g", 0.7142, 0, 0.25]], "relaxed_in": "r²SCAN", "starting_structure": "a calculated one from the Materials Project"}, "ground_state": {"method": "r²SCAN", "program": "dft", "energy_above_hull_meV_per_atom": 0, "magnetic_order": "antiferromagnetic"}, "notes_on_the_results": {"notes": ["The zone's boundary is listed only where a wave doubles the cell. The softest mode there has 70% of its kinetic energy on Ca, 18% on N and 12% on Mn, and moves the atoms mostly perpendicular to c.", "The forces are those of its calculated antiferromagnetic order at 0 K.", "The remaining notes are on the crystal's structure and ground state.", "Without a U, the gap in r²SCAN of a compound with moments on an open d shell can be several times too narrow."]}, "run_times": {"this_property": ["r²SCAN single point, 93 runs (spin-polarised): from 41 s (48 atoms, 32 k-points) to 2.5 min (96 atoms, 16 k-points) on 16 vCPUs (AMD EPYC), summing to 2.6 h.", "PBEsol+U single point (48 atoms, 12 k-points, spin-polarised): 37 s on 4 vCPUs (AMD EPYC).", "PBEsol+U single point (48 atoms, 54 k-points, spin-polarised): 30 s on 16 vCPUs (AMD EPYC).", "PBEsol+U relaxation (48 atoms, 12 k-points, spin-polarised, 5 steps): 37 s on 16 vCPUs (Intel Xeon).", "PBEsol+U single point with band energies, 2 runs (48 atoms, 54 k-points, spin-polarised): 30 s (bands at 4 k-points) and 89 s (bands at 48 k-points) on 16 vCPUs (AMD EPYC).", "PBEsol+U DFPT permittivity and Born charges with their ground state (48 atoms, 45 k-points, 96-point k-mesh for the field's response in a reduced basis, spin-polarised): 29 min on 32 vCPUs (Intel Xeon).", "phonopy, phonon spectrum and thermal properties from given force constants (24 atoms): 7 s on 4 vCPUs (AMD EPYC).", "phonopy, phonon density of states from given force constants (24 atoms): 4 s on 4 vCPUs (AMD EPYC).", "phonopy, phonon dispersion from given force constants (24 atoms): 2 s on 4 vCPUs (AMD EPYC).", "Together these used 58 vCPU-hours."]}}